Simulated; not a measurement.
{"formula": "Ag9AlS6", "space_group": "P1", "property": "spontaneous polarisation and its reversal", "method": {"name": "r²SCAN, by the Berry phase along a path from a relaxed non-polar structure, at 0 K", "program": "The DFT code, with our own scripts for that structure, the path, the branch and the barrier", "known_error": "The error of these figures isn't known, since our tests against measurement counted no such run."}, "notes": ["Of six far references that were found, DFT was given only the two that a learned potential, PET-OMat, chose after relaxing each itself. No value here is the potential's.", "References were sought only in the crystal's primitive cell. An antipolar order that needs a larger cell wasn't tried, and could lie far lower, even below the crystal.", "The search can miss a real ferroelectric, as in our tests it did NaNO₂, which reverses by turning its groups.", "The remaining notes are on the crystal's structure and ground state.", "r²SCAN puts Cu's and Ag's filled d levels too high, so such a compound's gap is typically 0.6 to 1.1 eV too narrow, and can close."], "caution": "Some of these results are doubtful; see the notes after them.", "values": {"spontaneous_polarisation_μC_per_cm2": null, "switching_barrier_upper_bound_meV_per_atom": null, "polar_well_depth_upper_bound_meV_per_atom": null, "ideal_switching_field_upper_bound_MV_per_cm": null}, "structure": {"cell": {"a": 7.56, "b": 7.598, "c": 7.664, "alpha": 90.14, "beta": 119.59, "gamma": 119.65}, "sites": [["Ag", "1a", 0, 0, 0], ["Ag", "1a", 0.0237, 0.8028, 0.3918], ["Ag", "1a", 0.2794, 0.2577, 0.4509], ["Ag", "1a", 0.3288, 0.0399, 0.8709], ["Ag", "1a", 0.4788, 0.4984, 1.0019], ["Ag", "1a", 0.5169, 0.0165, 0.4621], ["Ag", "1a", 0.6052, 0.6569, 0.4301], ["Ag", "1a", 0.6902, 0.9616, 0.1507], ["Ag", "1a", 0.9335, 0.3854, 0.4745], ["Al", "1a", 0.9464, 0.496, 0.9588], ["S", "1a", 0.1761, 0.6103, 0.3173], ["S", "1a", 0.205, 0.6384, 0.8561], ["S", "1a", 0.4655, 0.2683, 0.2385], ["S", "1a", 0.6897, 0.6007, 0.8124], ["S", "1a", 0.7141, 0.1358, 0.8585], ["S", "1a", 0.9709, 0.0462, 0.5458]], "relaxed_in": "r²SCAN", "starting_structure": "a calculated one from the Alexandria database"}, "ground_state": {"method": "r²SCAN", "program": "dft", "energy_above_hull_meV_per_atom": 1, "magnetic_order": "none"}, "notes_on_the_results": {"notes": ["This run failed a check, so its figures are only in these notes, as calculated, and aren't given as values. The route that was found is so long and so high that it says little of the crystal's own polarisation.", "The polarisation came out as 40.8 μC/cm², along [−1 0.79 −0.12]. The polarisation is the change from the reference, a non-polar structure halfway to the reversed crystal, on the one branch that the Berry phase follows over 11 points of a path from there to the crystal, which are interpolated and not relaxed. It is the charge that this route carries, and one that moves other atoms, or turns whole molecules, can give another size or the opposite sign.", "Relaxed with its symmetry held, the reference has space group P-1, and came out 108 meV per atom above the crystal.", "With its own axes and origin, it has a = 6.52 Å, b = 7.178 Å, c = 7.933 Å, alpha = 73.2°, beta = 65.89° and gamma = 72.79°, with Ag at 1a (0, 0, 0), Ag at 1b (0, 0, 0.5), Ag at 1c (0, 0.5, 0), Ag at 2i (0.3057, 0.1374, 0.1223), Ag at 2i (0.4312, 0.6715, 0.786), Ag at 2i (0.4718, 0.254, 0.7164), Al at 1g (0, 0.5, 0.5), S at 2i (0.0924, 0.6658, 0.6792), S at 2i (0.2789, 0.2274, 0.5266) and S at 2i (0.291, 0.749, 0.1116).", "From the reference to the crystal, the crystal's sites move along the polarisation by Ag1 +0.88, Ag2 +0.02, Ag3 +0.61, Ag4 −0.21, Ag5 +0.93, Ag6 +0.61, Ag7 +0.86, Ag8 +0.62, Ag9 +0.45, Al +1.05, S1 +0.26, S2 −0.42, S3 −0.76, S4 +0.58, S5 +0.76 and S6 −0.42 Å, measured from the mean of the S atoms. The largest shift in any direction is 1.55 Å, of Ag.", "Barrier to reversal: at most 201 meV per atom, at 50% of the way from the crystal to the reference. The points between the two are interpolated and not relaxed, so the hump may be far smaller or absent on a better path, and another route could be easier. Without the hump, the barrier would be the reference's own height.", "Ideal switching field: at most 216 MV/cm, from the path's steepest slope of the energy against the polarisation, with the whole crystal turning over at once. Real crystals switch at far lower fields, by moving the walls between domains, if they don't break down first.", "The path has a gap at every point that was calculated, and the reference's is 0.58 eV.", "Another reference, in space group P-1, lies 71.9 meV per atom above the crystal, so the polar well is at most that deep. Its unrelaxed path's barrier is 275 meV per atom. By that route the polarisation would be 21.6 μC/cm² along [−0.47 0.12 1], since other atoms end in other places, and so more or less charge is carried across the crystal.", "The search found only far references, which take a large shear, or a shift of over 1.2 Å for some atom or 0.56 Å as a root mean square. A real crystal may well not switch by so long a route."]}, "run_times": {"this_property": ["The learned potential PET-OMat, screening of polarisation-switching paths (16 atoms, 6 paths): 41 s on 4 vCPUs (AMD EPYC).", "r²SCAN relaxation, 4 runs (16 atoms): from 9 s (4×4×4 k-mesh, 2 steps) to 2.3 min (4×4×4 k-mesh, 19 steps) on 16 vCPUs, summing to 3.3 min.", "r²SCAN single point, 2 runs (16 atoms): 12 s (150 k-points) and 12 s (144 k-points) on 16 vCPUs (AMD EPYC).", "r²SCAN single point with band energies, 5 runs (16 atoms, 80 k-points): from 6 s (bands at 14 k-points) to 26 s (bands at 197 k-points) on 16 vCPUs, summing to 70 s.", "r²SCAN single point with Berry-phase polarisation, 21 runs (16 atoms, 5×5×5 k-mesh): 13 to 32 s each on 16 vCPUs, summing to 6.8 min.", "Together these used 3.1 vCPU-hours."]}}